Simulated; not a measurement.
{"formula": "Ag2CO3", "space_group": "P2_1/m", "property": "point defect", "of": {"defect": "interstitial Ag"}, "method": {"name": "DD-RSH-CAM supercell at one k-point, with the atoms held where r²SCAN left them after a search in PBEsol, and corrected for its size", "program": "VASP 6.6.1, with our DFT code for the band gap and the permittivities, and pydefect 0.10.1 for the correction"}, "notes": ["Charges from +3 to −1 were calculated, in a supercell of 72 atoms whose images lie 9.8 Å apart. There, at one mean-value k-point, away from Γ, VASP relaxed ten defect structures with PBEsol, and then, with r²SCAN, the best at each charge that the defect held. A relaxation stops, often at its first step in the second functional, once it is predicted to gain under 4 meV more in the first or 8 meV in the second, and that gain is counted. One that runs out of steps may have up to 50 meV left. The size correction (after Kumagai and Oba) uses a static permittivity taken as 8.9 to 16.7 by axis. In our DFT code's perturbation theory with r²SCAN a polar vibration is too near zero in frequency to fix the permittivity, and that vibration is taken as real and very soft.", "Where Ag has a partly filled d or f shell, its levels are less sure, since its structures and spins come from semilocal functionals, and a hybrid too can misplace such a shell.", "Only its likeliest places were calculated, so a lower one may have been missed. Only the nearest neighbours are listed, so longer bonds may be left out.", "In our tests on nine oxides of Zn, Cd or main-group metals, DD-RSH-CAM's gap was always wider than the measured one, by 0.7 eV on average. So this gap may be too wide, and levels may lie nearer one edge or both than is given.", "The remaining notes are on the crystal's structure and ground state.", "r²SCAN puts Cu's and Ag's filled d levels too high, so such a compound's gap is typically 0.8 to 1.5 eV too narrow, and can close."], "caution": "Some of these results are doubtful; see the notes after them.", "values": {"host_band_gap_eV": 3.06, "stable_charges": null, "transition_levels": [{"charges": "+1/-1", "above_valence_band_eV": null, "below_conduction_band_eV": null}]}, "structure": {"cell": {"a": 3.182, "b": 9.643, "c": 4.901, "beta": 93.57}, "sites": [["Ag", "4f", 0.2359, 0.0716, 0.2007], ["C", "2e", 0.7958, 0.25, 0.715], ["O", "2e", 0.9721, 0.25, 0.9607], ["O", "4f", 0.2915, 0.6348, 0.4066]], "relaxed_in": "r²SCAN", "starting_structure": "a measured one from the Crystallography Open Database"}, "ground_state": {"method": "r²SCAN", "program": "our DFT code", "energy_above_hull_meV_per_atom": 0, "magnetic_order": "none"}, "notes_on_the_results": {"notes": ["VASP then ran DD-RSH-CAM on two of the defect's structures and on the perfect cell, with the atoms held. Those are the states that were stable in r²SCAN or might become so, with any other spin that lay lowest in PBEsol but that neither of the two could hold, and the hybrid hasn't tested any other charge. The valence-band top is the perfect cell's highest level, moved by r²SCAN's step from its k-point to the true top, and the gap of 3.1 eV is DD-RSH-CAM's by our DFT code. DD-RSH-CAM's share of exact exchange falls from 100% at short range to 24% at long range, which is the inverse of the crystal's electronic permittivity, and is half way between at 0.3 Å.", "As the Fermi level rises through the gap, the defect's charge seems to go from +1 to −1. (+1/−1) isn't settled: at a charge of 0, the search for a trapped electron found only one that has at most a quarter of its orbital on any one atom, and whose depth this method can't give. Whatever that state's energy, the charges +1 and −1 cross 2.28 eV above the valence-band top and 0.78 eV below the conduction-band bottom, so the donor level is at least that deep. The charge of −1 may not be stable at all, since the state at a charge of 0 may lie lower.", "Counting from the valence-band top, the study from r²SCAN's energies, in HSE06's gap of 1.9 eV, has (+1/−1) unsettled at 1.43 eV.", "At a charge of +1, it has 2 O at 2.11 Å, and one Ag atom has moved 0.9 Å away from it. At a charge of −1, it has 3 O at 2.35 to 2.79 Å, 2 C at 2.55 to 2.70 Å and 4 Ag at 2.64 to 2.78 Å, and 2 O atoms have moved 0.9 to 1.1 Å away from it."], "on_the_method": {"known_error": "This sort of defect wasn't checked systematically, but donors' levels deeper than 0.1 eV were 0.4 eV from measured ones on average, and anion vacancies' 0.2 eV."}}, "run_times": {"this_property": ["Our DFT code, r²SCAN DFPT permittivity and Born charges with their ground state (12 atoms, 96 k-points, further k-points of its own for the field's response): 2.6 min on 4 vCPUs (Intel Xeon Platinum 8259CL).", "Our DFT code, RPA@r²SCAN dielectric matrix at one q-point with its ground state (12 atoms, 4 k-points, 626 empty bands, 150 eV screening cutoff): 17 s on 16 vCPUs (AMD EPYC).", "Our DFT code, DD-RSH-CAM single point (12 atoms, 108 k-points): 67 s on 16 vCPUs (Intel Xeon).", "Our DFT code, DD-RSH-CAM's screened stand-in single point with band energies (12 atoms, 108 k-points, bands at 5 k-points): 75 s on 16 vCPUs (AMD EPYC).", "Our DFT code, r²SCAN single point (12 atoms, 56 k-points): 8 s on 4 vCPUs (Intel Xeon 6975P-C).", "Our DFT code, HSE06 single point with band energies (12 atoms, 108 k-points, bands at 5 k-points): 65 s on 16 vCPUs (AMD EPYC).", "Our DFT code, r²SCAN single point with band energies (12 atoms, 135 k-points, bands at 4 k-points): 7 s on 4 vCPUs (Intel Xeon).", "Our DFT code, r²SCAN DFPT Γ-point phonons, permittivity and Born charges with their ground state (12 atoms, 96 k-points, further k-points of its own for the field's response): 5.8 min on 4 vCPUs (Intel Xeon Platinum 8375C).", "Our DFT code, r²SCAN DFPT Γ-point phonons with their ground state (12 atoms, 432 k-points): 5 s on one H100 GPU.", "pydefect, finite-size charge corrections, 15 runs: 2 to 3 s each on 4 vCPUs (AMD EPYC), summing to 37 s.", "Its runs, timed or not, include those on the perfect crystal, and the semilocal search for the defect's structures."]}}